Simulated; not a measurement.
{"formula": "Bi2GeO5", "space_group": "Cmc2_1", "property": "thermal expansion", "method": {"name": "the quasi-harmonic approximation to first order (Grüneisen's relation), by finite displacements in r²SCAN", "program": "The DFT code for the forces and stresses, with our own scripts for the phonons and their sums", "known_error": "In our test of r²SCAN on 31 insulators without moments, mostly simple and all bonded in three dimensions, the mean coefficient near 300 K was typically 9% from the measured one, and nine in ten were within 20%, while the seven whose axes were compared, all uniaxial, were typically 1 × 10⁻⁶/K off along an axis and 4 at worst, which a crystal that expands more may exceed."}, "notes": ["The phonons are frozen waves at 6 special wavevectors, in supercells of up to 64 atoms, with the crystal pulled and pushed by up to 0.8%.", "The modes and the stiffness are kept as at 0 K, so above 300 K a real crystal's coefficient usually rises further than these do.", "The full quasi-harmonic approximation, which lets the crystal soften as it swells, tends to overshoot in insulators. Here the full approximation takes each frequency as a straight line in the strain. In our test on seven cubic crystals, a fifth to a third of its rise over the first-order value came from that simplification.", "The listed modes are at the volume of 0 K, and their Grüneisen parameters are for pressure from all sides. A single mode's is less sure than a group's, above all at a low frequency.", "Left out are defects, melting and other changes of phase, and any anharmonicity beyond the modes' shift with strain.", "A mean coefficient is over the directions, and at one temperature unless a range is named. The bulk moduli are Reuss's bound. Those at 0 and 300 K are the static lattice's at those temperatures' volumes, so they have only the softening that comes from swelling. The modes are grouped by frequency, and their Grüneisen parameters are weighted by heat capacity. Those, the thermal pressures and any compliances are at the volume of 0 K with zero-point motion, and the mean coefficient is the thermal pressure over three times the modulus there.", "Wavevectors q are in the reciprocal axes of the conventional cell.", "The vibrations are calculated without spin–orbit coupling, which can shift them with such heavy atoms.", "The remaining notes are on the crystal's structure and ground state.", "With spin–orbit coupling a gap in r²SCAN is usually too narrow, so it needn't be nearer the real one than the gap without."], "caution": "Some of these results are doubtful; see the notes after them.", "structure": {"cell": {"a": 15.722, "b": 5.519, "c": 5.401}, "sites": [["Bi", "8b", 0.1684, 0.2193, 0], ["Ge", "4a", 0, 0.3138, 0.4578], ["O", "4a", 0, 0.4163, 0.7719], ["O", "8b", 0.0959, 0.1682, 0.4065], ["O", "8b", 0.2481, 0.0146, 0.7236]], "relaxed_in": "r²SCAN", "starting_structure": "a calculated one from the Materials Project"}, "values": {"mean_linear_expansion_at_300_K_1e-6_per_K": 10.2, "expansion_by_axis_at_300_K_1e-6_per_K": {"a": 7.6, "b": 11.6, "c": 11.4}, "thermal_pressure_by_axis_at_300_K_MPa_per_K": {"a": 2.1, "b": 2.1, "c": 1.7}, "compliances_at_0_K_per_TPa": {"S11": 10.3, "S22": 10.4, "S33": 9.21, "S12": -4.79, "S13": -2.08, "S23": -0.16}, "mean_linear_expansion_by_temperature_1e-6_per_K": {"100 K": 6.8, "200 K": 9.1, "300 K": 10.2, "400 K": 10.7, "500 K": 11.0, "700 K": 11.2, "1000 K": 11.4, "1300 K": 11.5}, "mean_linear_expansion_from_300_to_1000_K_1e-6_per_K": 11.1, "fully_quasi_harmonic_expansion_at_300_K_1e-6_per_K": 11.1, "mean_gruneisen_parameter_at_300_K": 0.85, "mean_frequency_by_third_of_the_modes_cm-1": {"lowest": 92, "middle": 267, "highest": 581}, "gruneisen_parameter_by_third_of_the_modes": {"lowest": 1.3, "middle": 0.6, "highest": 0.4}, "part_of_mean_expansion_by_third_of_the_modes_1e-6_per_K": {"lowest": 6.3, "middle": 2.7, "highest": 1.2}, "thermal_pressure_at_300_K_MPa_per_K": 1.9, "zero_point_swelling_percent_of_volume": 0.53, "volume_at_300_K_Å3_per_atom": 14.82, "density_at_300_K_g_per_cm3": 7.99, "static_bulk_modulus_GPa": 66, "bulk_modulus_at_0_K_GPa": 63, "bulk_modulus_at_300_K_GPa": 59, "heat_capacity_at_constant_pressure_at_300_K_J_per_K_mol_atoms": 20.1, "specific_heat_at_300_K_J_per_g_K": 0.282, "calculated_wavevectors": [{"at": "q = (1/2, 0, 0)", "percent_of_zone": 12.5, "modes_as_cm-1_and_gruneisen_parameter": [[22, 2.7], [22, -0.2], [41, 2.8], [59, 1.0], [64, 2.5], [68, 2.1], [79, -0.2], [90, 0.6], [95, 1.7], [102, 0.4], [111, 0.1], [114, 1.3], [121, 1.1], [131, 2.9], [158, 1.0], [162, 0.3], [162, 1.6], [165, 1.4], [168, 2.0], [206, 0.74], [221, -0.4], [235, 0.24], [254, -0.74], [259, 0.72], [262, 0.47], [270, 0.12], [278, 0.95], [295, 0.42], [320, 0.06], [327, 0.52], [356, 0.33], [359, 0.3], [367, -0.04], [373, 0.59], [381, 0.17], [426, 0.06], [442, 0.79], [451, 0.87], [458, 1.33], [548, 0.77], [562, 0.25], [577, 0.12], [715, 0.49], [755, 0.74], [760, 0.05], [780, 0.41], [839, 0.55], [855, -0.04]]}, {"at": "q = (0, 1/2, 0)", "percent_of_zone": 12.5, "modes_as_cm-1_and_gruneisen_parameter": [[34, 1.9], [51, 1.5], [57, 2.2], [61, 0.8], [80, 2.6], [82, 0.4], [83, 1.2], [93, 1.1], [98, 2.4], [102, 0.7], [105, 0.8], [111, 0.0], [118, 1.9], [128, 0.6], [134, 1.7], [144, 1.4], [149, 0.5], [164, 0.6], [173, 0.93], [196, -1.0], [235, 0.17], [249, 1.01], [254, 0.61], [269, 0.36], [283, 0.2], [303, -0.27], [304, 0.82], [318, 0.19], [321, 1.17], [326, 0.91], [349, 1.2], [357, 0.8], [378, 1.16], [396, 0.64], [399, 0.58], [432, 0.31], [452, 0.23], [453, 0.35], [463, 0.08], [495, 0.57], [560, 0.39], [563, 0.32], [734, 0.44], [755, 0.74], [760, 0.05], [776, 0.65], [783, 0.44], [864, -0.04]]}, {"at": "q = (1/2, 0, 1/4)", "percent_of_zone": 25.0, "modes_as_cm-1_and_gruneisen_parameter": [[37, 0.8], [38, 2.1], [51, 2.1], [53, 2.9], [73, 1.7], [79, 2.7], [88, 1.6], [96, -0.1], [99, 1.5], [100, 0.7], [105, 0.6], [111, 0.6], [120, 0.1], [120, 1.8], [146, 1.4], [149, 1.1], [156, 1.3], [161, 1.3], [168, 0.8], [210, -0.35], [221, 1.49], [245, 0.09], [253, 1.32], [268, 0.14], [279, -0.27], [282, 0.28], [302, 1.56], [305, 0.82], [322, 0.51], [333, 0.3], [352, -0.36], [363, 0.56], [375, 0.1], [392, 0.87], [419, 0.04], [436, 0.85], [441, 0.61], [448, 1.16], [468, 0.44], [539, 0.69], [547, -0.01], [555, 0.21], [718, 0.46], [745, 0.34], [757, 0.73], [791, 0.6], [821, 0.12], [853, -0.03]]}, {"at": "q = (0, 1/2, 1/4)", "percent_of_zone": 25.0, "modes_as_cm-1_and_gruneisen_parameter": [[40, 2.7], [49, 2.1], [60, 1.4], [61, 1.7], [72, 1.4], [82, 0.5], [83, 0.7], [90, 0.6], [98, -0.4], [98, 1.1], [104, 1.4], [108, 0.7], [122, 1.8], [140, 1.5], [141, 1.5], [148, 1.0], [150, 0.8], [163, 0.5], [166, 1.0], [201, -0.55], [248, 0.17], [251, 0.16], [268, 0.25], [278, 1.19], [286, -0.1], [300, 1.01], [308, 0.6], [316, 1.14], [327, 1.61], [334, 0.91], [362, 1.15], [362, 1.01], [397, 0.9], [410, 0.64], [413, 0.54], [432, 0.51], [446, 0.34], [453, 0.17], [471, -0.16], [495, 0.41], [544, 0.32], [548, 0.28], [732, 0.41], [740, 0.28], [757, 0.72], [771, 0.66], [813, 0.17], [857, -0.03]]}, {"at": "q = (1/2, 0, 1/2)", "percent_of_zone": 12.5, "modes_as_cm-1_and_gruneisen_parameter": [[40, 1.8], [40, 1.8], [56, 3.5], [56, 3.5], [82, 0.6], [82, 0.6], [92, 1.4], [92, 1.4], [104, 0.7], [104, 0.7], [112, 1.1], [112, 1.1], [132, 0.8], [132, 0.8], [139, 0.9], [139, 0.9], [147, 1.4], [147, 1.4], [187, 0.01], [187, 0.01], [232, 1.58], [232, 1.58], [264, 0.37], [264, 0.37], [276, -0.15], [276, -0.15], [314, 0.85], [314, 0.85], [341, -0.14], [341, -0.14], [366, 1.81], [366, 1.81], [399, 0.04], [399, 0.04], [415, 0.89], [415, 0.89], [442, 0.43], [442, 0.43], [512, 0.5], [512, 0.5], [541, 0.09], [541, 0.09], [728, 0.4], [728, 0.4], [766, 0.69], [766, 0.69], [843, 0.01], [843, 0.01]]}, {"at": "q = (0, 1/2, 1/2)", "percent_of_zone": 12.5, "modes_as_cm-1_and_gruneisen_parameter": [[48, 2.6], [48, 2.6], [51, 2.3], [51, 2.3], [75, 0.5], [75, 0.5], [81, 0.1], [81, 0.1], [102, 0.3], [102, 0.3], [105, 1.1], [105, 1.1], [138, 1.1], [138, 1.1], [152, 1.5], [152, 1.5], [154, 1.1], [154, 1.1], [191, -0.06], [191, -0.06], [254, 0.0], [254, 0.0], [257, 0.27], [257, 0.27], [298, 1.11], [298, 1.11], [305, 0.85], [305, 0.85], [362, 1.57], [362, 1.57], [362, 1.39], [362, 1.39], [420, 0.63], [420, 0.63], [432, 0.39], [432, 0.39], [442, 0.46], [442, 0.46], [505, 0.05], [505, 0.05], [514, 0.15], [514, 0.15], [731, 0.36], [731, 0.36], [762, 0.69], [762, 0.69], [840, 0.04], [840, 0.04]]}]}, "measured": ["Measured: volume 14.46 Å³/atom (diffraction)."], "ground_state": {"method": "r²SCAN", "program": "dft", "energy_above_hull_meV_per_atom": 9, "magnetic_order": "none"}, "notes_on_the_results": {"notes": ["As a check, a set that samples the zone more coarsely (4 special wavevectors, in supercells of up to 32 atoms) gives a mean coefficient of 10.4 × 10⁻⁶/K and a mean Grüneisen parameter of 0.87, both at 300 K. Along an axis the two sets' coefficients differ by up to 1.0 × 10⁻⁶/K. Both sets were chosen from the lattice alone, since none of the learned potentials could guide the choice.", "In the coarser set of wavevectors, the Grüneisen parameters of the groups of modes differ by up to 0.05, and their mean frequencies by up to 1%.", "Modes with a negative Grüneisen parameter cancel 3% of what the rest adds to the mean coefficient. In the coarser set that share is 4%.", "In DFT the crystal has no imaginary mode at the wavevectors that were calculated for these numbers, at the volume that it has at rest. But in the learned potentials PET-OMAD, PET-MAD and PET-OMat, which relax the structure in place of DFT, the crystal has imaginary modes of 28i, 40i and 29i cm⁻¹ at rest or under a slight strain. None of the distortions that DFT tried, which a separate search in learned potentials chose and which were frozen in with nothing relaxed, lowers its energy by as much as 0.3 meV per atom. If it has a very soft mode after all, so few wavevectors miss what that adds.", "A separate calculation of its harmonic spectrum, by frozen waves, found no imaginary mode at its own wavevectors.", "The remaining notes are on the crystal's structure and ground state.", "Learned potentials relaxed some other structures of this formula and put them higher, and DFT didn't calculate them, so one may still be lower.", "Without spin–orbit coupling, a wide gap in r²SCAN of an oxide of Bi is typically within about 10% of the measured edge of absorption."]}, "run_times": {"this_property": ["The learned potential PET-OMAD, relaxation, and quasi-harmonic phonons in supercells (16-atom unit cell): 5.6 min on 4 vCPUs (AMD EPYC).", "The learned potential PET-MAD, relaxation, and quasi-harmonic phonons in supercells (16-atom unit cell): 8.0 min on 4 vCPUs (AMD EPYC).", "The learned potential PET-OMat, relaxation, and quasi-harmonic phonons in supercells (16-atom unit cell): 5.6 min on 4 vCPUs (AMD EPYC).", "The learned potential PET-MAD, search for soft phonons and shears in small supercells, with nothing relaxed (16-atom unit cell, 6 irreducible q-points): 68 s on 4 vCPUs (AMD EPYC).", "The learned potential PET-OMat, search for soft phonons and shears in small supercells, with nothing relaxed (16-atom unit cell, 6 irreducible q-points): 50 s on 4 vCPUs (AMD EPYC).", "r²SCAN single point, 2 runs (32 atoms, 96 k-points): 32 to 78 s each on 4 vCPUs.", "r²SCAN single point (32 atoms, 100 k-points): 20 s on 16 vCPUs (AMD EPYC).", "r²SCAN single point, 1061 runs: from 13 s (16 atoms, 200 k-points) to 2.4 min (64 atoms, 3×3×3 k-mesh) on 16 vCPUs, summing to 14 h.", "r²SCAN single point, 40 runs (16 atoms, 120 k-points): 14 to 23 s each on 4 vCPUs (AMD EPYC), summing to 12 min.", "Together these used 222 vCPU-hours."]}}